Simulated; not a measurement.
{"series": "Responses to fields and strains: ZrO2 with 1 X on cation sites and 1 anion vacancy, in a cell of 32 formula units, as a (111) film at -3% strain", "what_changes": "the element X", "about": "These values are gathered from the members' own records, and the series may have further members that aren't given here. A pair of members is compared in the methods that have both. The methods disagree on it if two put it in opposite orders, each by more than any stated margin, and it's otherwise too close to tell if one is within that margin. Signs are counted likewise. A percentage is null where the mean size is within the margin. Agreement between methods doesn't show that they're right.", "quantities": [{"quantity": "the polar phase's static permittivity normal to the film", "methods_and_checks": ["DFT, for one domain at 0 K, from structures that the learned potential PET-MAD proposed. Each functional has its own relaxations. Against measurements, the static permittivity of stress-free cells in r²SCAN+rVV10 had errors of −31 to +145% (8 values) in HfO2 and its alloys and −11 to +27% (6 values) in ZrO2 and its alloys."], "members": [{"member": "Sr", "r²SCAN+rVV10": 26.3, "r²SCAN": 27.7, "PBEsol": 28.1, "LDA": 26.1}, {"member": "Mg", "r²SCAN+rVV10": 26.2, "r²SCAN": 27.2, "PBEsol": 27.6, "LDA": 25.8}, {"member": "Ca", "r²SCAN+rVV10": 27.1, "r²SCAN": 28.3, "PBEsol": 28.8, "LDA": 27.3}, {"member": "Ba", "r²SCAN+rVV10": 26.0, "r²SCAN": 27.2, "PBEsol": 27.5, "LDA": 25.3}], "agreement": {"margin": 0.3, "all methods": {"on_each_member's_sign": {"agree": 4, "disagree": 0}, "on_each_pair's_order": {"agree": 3, "disagree": 0, "too_close_to_tell": 3}}, "r²SCAN against r²SCAN+rVV10": {"on_each_member's_sign": {"agree": 4, "disagree": 0}, "on_each_pair's_order": {"agree": 3, "disagree": 0, "too_close_to_tell": 3}, "mean_difference": 1.2, "mean_absolute_difference_as_percent_of_the_mean_size": 4.5, "mean_absolute_difference_in_changes_between_members_as_percent_of_their_mean_size": 35.3}, "PBEsol against r²SCAN+rVV10": {"on_each_member's_sign": {"agree": 4, "disagree": 0}, "on_each_pair's_order": {"agree": 3, "disagree": 0, "too_close_to_tell": 3}, "mean_difference": 1.6, "mean_absolute_difference_as_percent_of_the_mean_size": 6.1, "mean_absolute_difference_in_changes_between_members_as_percent_of_their_mean_size": 41.2}, "LDA against r²SCAN+rVV10": {"on_each_member's_sign": {"agree": 4, "disagree": 0}, "on_each_pair's_order": {"agree": 3, "disagree": 0, "too_close_to_tell": 3}, "mean_difference": -0.275, "mean_absolute_difference_as_percent_of_the_mean_size": 1.4, "mean_absolute_difference_in_changes_between_members_as_percent_of_their_mean_size": 85.3}}}, {"quantity": "the polar phase's e33, in C/m²", "methods_and_checks": ["DFT, for one domain at 0 K, from structures that the learned potential PET-MAD proposed. Each functional has its own relaxations. Signs are for an axis along the polarisation, as counted from the fluorite structure. This quantity wasn't checked against measurements in HfO2 or ZrO2."], "members": [{"member": "Sr", "r²SCAN+rVV10": -3.0, "r²SCAN": -2.61, "PBEsol": -2.9, "LDA": -3.56}, {"member": "Mg", "r²SCAN+rVV10": -2.65, "r²SCAN": -2.31, "PBEsol": -2.52, "LDA": -3.04}, {"member": "Ca", "r²SCAN+rVV10": -2.86, "r²SCAN": -2.45, "PBEsol": -2.71, "LDA": -3.49}, {"member": "Ba", "r²SCAN+rVV10": -2.89, "r²SCAN": -2.6, "PBEsol": -2.88, "LDA": -3.26}], "agreement": {"margin": 0.015, "all methods": {"on_each_member's_sign": {"agree": 4, "disagree": 0}, "on_each_pair's_order": {"agree": 4, "disagree": 1, "too_close_to_tell": 1}}, "r²SCAN against r²SCAN+rVV10": {"on_each_member's_sign": {"agree": 4, "disagree": 0}, "on_each_pair's_order": {"agree": 5, "disagree": 0, "too_close_to_tell": 1}, "mean_difference": 0.357, "mean_absolute_difference_as_percent_of_the_mean_size": 12.5, "mean_absolute_difference_in_changes_between_members_as_percent_of_their_mean_size": 38.0}, "PBEsol against r²SCAN+rVV10": {"on_each_member's_sign": {"agree": 4, "disagree": 0}, "on_each_pair's_order": {"agree": 6, "disagree": 0}, "mean_difference": 0.0975, "mean_absolute_difference_as_percent_of_the_mean_size": 3.4, "mean_absolute_difference_in_changes_between_members_as_percent_of_their_mean_size": 41.7}, "LDA against r²SCAN+rVV10": {"on_each_member's_sign": {"agree": 4, "disagree": 0}, "on_each_pair's_order": {"agree": 5, "disagree": 1}, "mean_difference": -0.488, "mean_absolute_difference_as_percent_of_the_mean_size": 17.1, "mean_absolute_difference_in_changes_between_members_as_percent_of_their_mean_size": 88.0}}}, {"quantity": "the polar phase's d33 with its plane clamped, in pm/V", "methods_and_checks": ["DFT, for one domain at 0 K, from structures that the learned potential PET-MAD proposed. Each functional has its own relaxations. Signs are for an axis along the polarisation, as counted from the fluorite structure. This quantity wasn't checked against measurements in HfO2 or ZrO2."], "members": [{"member": "Sr", "r²SCAN+rVV10": -6.22, "r²SCAN": -7.16, "PBEsol": -6.79, "LDA": -6.56}, {"member": "Mg", "r²SCAN+rVV10": -5.15, "r²SCAN": -5.77, "PBEsol": -5.24, "LDA": -4.9}, {"member": "Ca", "r²SCAN+rVV10": -6.57, "r²SCAN": -7.33, "PBEsol": -6.86, "LDA": -7.18}, {"member": "Ba", "r²SCAN+rVV10": -5.2, "r²SCAN": -6.19, "PBEsol": -5.72, "LDA": -4.92}], "agreement": {"margin": 0.05, "all methods": {"on_each_member's_sign": {"agree": 4, "disagree": 0}, "on_each_pair's_order": {"agree": 5, "disagree": 0, "too_close_to_tell": 1}}, "r²SCAN against r²SCAN+rVV10": {"on_each_member's_sign": {"agree": 4, "disagree": 0}, "on_each_pair's_order": {"agree": 5, "disagree": 0, "too_close_to_tell": 1}, "mean_difference": -0.827, "mean_absolute_difference_as_percent_of_the_mean_size": 14.3, "mean_absolute_difference_in_changes_between_members_as_percent_of_their_mean_size": 24.4}, "PBEsol against r²SCAN+rVV10": {"on_each_member's_sign": {"agree": 4, "disagree": 0}, "on_each_pair's_order": {"agree": 5, "disagree": 0, "too_close_to_tell": 1}, "mean_difference": -0.367, "mean_absolute_difference_as_percent_of_the_mean_size": 6.4, "mean_absolute_difference_in_changes_between_members_as_percent_of_their_mean_size": 31.6}, "LDA against r²SCAN+rVV10": {"on_each_member's_sign": {"agree": 4, "disagree": 0}, "on_each_pair's_order": {"agree": 5, "disagree": 0, "too_close_to_tell": 1}, "mean_difference": -0.105, "mean_absolute_difference_as_percent_of_the_mean_size": 6.4, "mean_absolute_difference_in_changes_between_members_as_percent_of_their_mean_size": 61.7}}}, {"quantity": "the tetragonal phase's static permittivity normal to the film, with its fourfold axis at about 55° to the film's normal", "methods_and_checks": ["DFT, for one domain at 0 K, from structures that the learned potential PET-MAD proposed. Each functional has its own relaxations. Against measurements, the static permittivity of stress-free cells in r²SCAN+rVV10 had errors of −31 to +145% (8 values) in HfO2 and its alloys and −11 to +27% (6 values) in ZrO2 and its alloys."], "members": [{"member": "Sr", "note": "In every method the tetragonal cell has distorted with the cell's own period, and only 18 to 29% of the Hf and Zr that could have eight bonds keep them. That can halve its permittivity. The tetragonal phase's ions don't respond linearly to fields of ±1 MV/cm in r²SCAN+rVV10, so its linear values may hold only for much smaller ones.", "r²SCAN+rVV10": 85.6, "r²SCAN": 49.9, "PBEsol": 45.5, "LDA": 58.2}, {"member": "Ca", "note": "In r²SCAN+rVV10 and PBEsol the tetragonal cell has distorted with the cell's own period, and only 33% of the Hf and Zr that could have eight bonds keep them. That can halve its permittivity. The other methods are in a less distorted form.", "r²SCAN+rVV10": 35.0, "PBEsol": 46.1, "LDA": 36.3}, {"member": "Ba", "note": "In every method the tetragonal cell has distorted with the cell's own period, and only 18 to 26% of the Hf and Zr that could have eight bonds keep them. That can halve its permittivity.", "r²SCAN+rVV10": 53.5, "r²SCAN": 47.3, "PBEsol": 45.8, "LDA": 49.9}], "agreement": {"margin": 0.5, "all methods": {"on_each_member's_sign": {"agree": 3, "disagree": 0}, "on_each_pair's_order": {"agree": 0, "disagree": 1, "too_close_to_tell": 2}}, "PBEsol against r²SCAN+rVV10": {"on_each_member's_sign": {"agree": 3, "disagree": 0}, "on_each_pair's_order": {"agree": 0, "disagree": 1, "too_close_to_tell": 2}, "mean_difference": -12.2, "mean_absolute_difference_as_percent_of_the_mean_size": 33.8, "mean_absolute_difference_in_changes_between_members_as_percent_of_their_mean_size": 101.2}, "LDA against r²SCAN+rVV10": {"on_each_member's_sign": {"agree": 3, "disagree": 0}, "on_each_pair's_order": {"agree": 3, "disagree": 0}, "mean_difference": -9.9, "mean_absolute_difference_as_percent_of_the_mean_size": 18.6, "mean_absolute_difference_in_changes_between_members_as_percent_of_their_mean_size": 56.7}, "r²SCAN against r²SCAN+rVV10": {"on_each_member's_sign": {"agree": 2, "disagree": 0}, "on_each_pair's_order": {"agree": 1, "disagree": 0}, "mean_difference": -20.9, "mean_absolute_difference_as_percent_of_the_mean_size": 30.1, "mean_absolute_difference_in_changes_between_members_as_percent_of_their_mean_size": 91.9}}}]}